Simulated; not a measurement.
{"formula": "Mg2ZnN2", "space_group": "I4/mmm", "property": "point defect", "of": {"defect": "interstitial H"}, "method": {"name": "r²SCAN supercell at one k-point, searched from several starting structures in PBEsol, corrected for its size, and set against HSE06's band edges", "program": "VASP 6.6.1, with our DFT code for the band edges and the permittivity, and pydefect 0.10.1 for the correction", "known_error": "Hydrogen's levels were 0.07 eV from measured ones on average in eight semiconductors; formation energies were 0.5 eV off for Schottky and Frenkel pairs, nearly all in halides, and a like calculation of neutral oxygen vacancies was 0.8 eV off."}, "notes": ["Charges from +1 to −1 were calculated, in a supercell of 65 atoms whose images lie 10.0 Å apart. There, at one mean-value k-point, away from Γ, VASP relaxed ten defect structures with PBEsol, and then, with r²SCAN, the best at each charge that the defect held. A relaxation stops, often at its first step in the second functional, once it is predicted to gain under 4 meV more in the first or 8 meV in the second, and that gain is counted. One that runs out of steps may have up to 50 meV left. The size correction (after Kumagai and Oba) uses a static permittivity of 11.7 to 12.7 by axis.", "Only its likeliest places were calculated, so a lower one may have been missed. Only the nearest neighbours are listed, so longer bonds may be left out."], "values": {"host_band_gap_eV": 1.33, "stable_charges": [1, -1], "transition_levels": [{"charges": "+1/-1", "above_valence_band_eV": 1.01, "below_conduction_band_eV": 0.32}], "formation_energy_with_fermi_level_at_valence_band_top_eV": {"+1": -0.11, "-1": 1.91}, "formation_energy_with_fermi_level_in_mid_gap_eV": 0.56, "growth_for_these_energies": {"favours_the_defect": "most", "chemical_potentials_from_elements_at_0_K_eV": {"H": -0.71}, "in_equilibrium_with": ["H₂ gas at 1000 K and 1 bar"]}}, "structure": {"cell": {"a": 3.128, "c": 12.132}, "sites": [["Mg", "4e", 0, 0, 0.3277], ["Zn", "2a", 0, 0, 0], ["N", "4e", 0, 0, 0.1504]], "relaxed_in": "r²SCAN", "starting_structure": "a calculated one, made by putting other elements into a structure from the Materials Project or the Crystallography Open Database and relaxing it with the learned potential PET-OMat"}, "ground_state": {"method": "r²SCAN", "program": "our DFT code", "energy_above_hull_meV_per_atom": 62, "magnetic_order": "none"}, "notes_on_the_results": {"notes": ["Aligned by the mean electrostatic potential, HSE06's valence-band top lies 0.57 eV below r²SCAN's, and its conduction-band bottom 0.01 eV above r²SCAN's, whose gap is 0.75 eV with the supercell's settings. Unless it is said below, a deep level stays put while those edges move, so its depth changes by that edge's shift.", "The level (+1/−1) takes more than one electron at once (negative U), and there the charge 0 lies 0.28 eV higher by a hydrogen-like estimate.", "At a charge of +1, it has 1 N at 1.05 Å. At a charge of −1, it has 2 Mg at 2.05 Å and 4 Zn at 2.10 to 2.13 Å.", "H₂ is taken as no richer than at 1000 K and 1 bar, and all else is at 0 K. With the Fermi level less than 0.11 eV above the valence-band top its energy is below zero, so it would form until it had pushed the Fermi level back.", "The remaining notes are on the crystal's structure and ground state.", "The crystal lies 62 meV per atom above another structure of this formula, one from our own calculations in space group I4/mmm too but with its atoms arranged differently.", "At its size, the gap in r²SCAN is typically 20 to 40% too narrow, by our tests, and can be under half the real one."]}, "run_times": {"this_property": ["Our DFT code, r²SCAN single point (5 atoms, 144 k-points): 3 s on 4 vCPUs (Intel Xeon Platinum 8488C).", "Our DFT code, HSE06 single point with band energies (5 atoms, 243 k-points, bands at 2 k-points): 17 s on 16 vCPUs (Intel Xeon).", "Our DFT code, r²SCAN single point with band energies (5 atoms, 486 k-points, bands at 4 k-points): 3 s on 4 vCPUs (Intel Xeon 6975P-C).", "Our DFT code, r²SCAN DFPT Γ-point phonons, permittivity and Born charges with their ground state (5 atoms, 400 k-points, further k-points of its own for the field's response): 14 s on 16 vCPUs (AMD EPYC).", "pydefect, finite-size charge corrections, 10 runs: 1 to 2 s each on 4 vCPUs (AMD EPYC), summing to 18 s.", "Its runs, timed or not, include those on the perfect crystal, and any on an element, but not those behind its hull of competing phases."]}}